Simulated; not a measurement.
{"formula": "NaPu2F7", "space_group": "R-3m", "property": "orbital make-up of the electronic states", "method": {"name": "r²SCAN+U (U = 1 eV on Pu), with Löwdin's projections of the states", "program": "dft", "known_error": "We haven't tested it with a U on an f shell, and without a U another choice of orbitals often changes a share by 10 to 60% of itself, and typically moves a centre by 0.1 eV, or by 0.3 for an early metal's d and 0.7 for a metal's p."}, "notes": ["The DFT code projects the states on free atoms' orbitals, made orthogonal by Löwdin's method, and our own script averages over energy, so counts and shares are approximate.", "A shell's centre is the mean energy of the middle 80% of its filled states, over all its element's atoms, and its marks are the means around their 10% and 90% points. Its count includes its share of the bonds, so a formally empty shell has one too.", "What a shell has below the lowest energy that is counted, as in the 2s bands of N, O and F, is left out, so its count can be short.", "Energies are from the valence-band top, and states are counted down to −12 eV. A shell may have gaps between its marks, so its centre is a mean and needn't be a level. Weight in a distant band can pull a mark far out, and the centre too.", "The U lowers the filled states of the shell that it acts on and raises the empty ones, so these figures depend on its size.", "In reality the 5f states of Pu are much changed by spin–orbit coupling and by correlation, which are left out, so their figures are only a rough guide.", "The shares of the highest filled and the lowest empty state are means over any states that are degenerate with them. Those within 0.3 eV can differ, since a flatter band nearby can outweigh that state.", "The rest of the states lies in shells that aren't named, such as most elements' outer s, or in no orbital, as between the atoms. Most metals' empty p shells aren't projected on, so their neighbours' counts and shares take in part of that weight.", "The d shell of Pu is wide enough to take in part of the neighbours' states, so its weight in the filled states can be too high.", "The remaining notes are on the crystal's structure and ground state.", "With spin–orbit coupling a gap in r²SCAN+U is usually too narrow, so it needn't be nearer the real one than the gap without.", "r²SCAN+U can choose the wrong magnetic order, or give one to a crystal that really has none."], "caution": "The crystal's structure or ground state is in some doubt; see the notes after the results.", "values": {"filled_shells": {"Pu 6d": {"electrons_per_atom": 0.9, "centre_eV": -6.15, "lower_mark_eV": -7.1, "upper_mark_eV": -4.6}, "Pu 5f": {"electrons_per_atom": 5.2, "centre_eV": -0.48, "lower_mark_eV": -2.7, "upper_mark_eV": 0.0}, "F 2p": {"electrons_per_atom": 5.5, "centre_eV": -5.31, "lower_mark_eV": -6.7, "upper_mark_eV": -4.1}}, "shares_within_0.3_eV_of_the_valence_band_top_percent": {"Pu 5f": 97, "F 2p": 2, "the rest": 1}, "shares_within_0.3_eV_of_the_conduction_band_bottom_percent": {"Pu 5f": 95, "F 2p": 3, "the rest": 1}, "shares_of_the_highest_filled_state_percent": {"Pu 5f": 96, "F 2p": 4, "the rest": 1}, "shares_of_the_lowest_empty_state_percent": {"Pu 5f": 95, "F 2p": 3, "the rest": 2}}, "structure": {"cell": {"a": 4.125, "c": 32.248}, "sites": [["Na", "3a", 0, 0, 0], ["Pu", "6c", 0, 0, 0.4288], ["F", "3b", 0, 0, 0.5], ["F", "6c", 0, 0, 0.0775], ["F", "6c", 0, 0, 0.224], ["F", "6c", 0, 0, 0.3602]], "relaxed_in": "r²SCAN+U (U = 1 eV on Pu)", "starting_structure": "a calculated one from the Alexandria database"}, "ground_state": {"method": "r²SCAN+U", "program": "dft", "energy_above_hull_meV_per_atom": 64, "magnetic_order": "antiferromagnetic"}, "notes_on_the_results": {"notes": ["The remaining notes are on the crystal's structure and ground state.", "The ground state's moments on plutonium are the spins alone, without the orbital moments that spin–orbit coupling brings. The real moments on plutonium, and their order, may be quite different, or they may vanish.", "The electrons with a U may settle in several states, and this is the lowest that a search found in this cell."]}, "run_times": {"this_property": ["r²SCAN+U single point with density of states (20 atoms, 144 k-points, 1,568-point k-mesh for the density of states, spin-polarised): 2.6 min on 16 vCPUs (Intel Xeon)."]}}